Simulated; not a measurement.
{"formula": "HfTiO4", "space_group": "P2_12_12", "property": "refractive index and optical absorption", "method": {"name": "r²SCAN by independent particles, moved to HSE06's gap, without excitons, local fields, phonons or spin–orbit coupling", "program": "dft", "known_error": "In our tests on 54 crystals with direct gaps over 1.2 eV, it missed the refractive index measured below the gap by 3% on average, while Abbe numbers were about a quarter too high, and absorption near the edge was often only half the measured."}, "notes": ["The onsets share the error of HSE06's gap. In our tests on 35 oxides of early transition metals to which it gave over 4 eV, HSE06's gap was always wider than the measured one, mostly an edge of absorption, by 1.0 eV on average.", "The remaining notes are on the crystal's structure and ground state.", "In a wide-gap oxide of Ti, V, Nb, Ta, Mo or W, the gap in r²SCAN is typically 0 to 15% below the measured edge of absorption, by our tests."], "values": {"refractive_index_at_long_wavelengths": 2.22, "electronic_permittivity": 4.92, "refractive_index_at_589_nm": 2.28, "refractive_index_at_589_nm_by_polarisation": {"along a": 2.32, "along b": 2.31, "along c": 2.22}, "birefringence_at_long_wavelengths": 0.086, "birefringence_at_589_nm": 0.103, "abbe_number": 25, "onset_of_direct_absorption_at_1_per_μm_eV": 4.39, "onset_above_band_gap_eV": 0.05, "onset_of_direct_absorption_at_10_per_μm_eV": 4.68, "direct_absorption_at_589_nm_per_μm": 0, "efficiency_of_an_ideal_solar_cell_0.5_μm_thick_by_direct_absorption_percent": 0.0}, "measured": ["Measured on HfTiO4 (orthorhombic, Pbcn): refractive index 2.08 (film, at 550 nm, as deposited, XPS Hf:Ti 0.48:0.52).", "Measured on HfTiO4 (orthorhombic, Pbcn): refractive index 2.2 (film, at 550 nm, annealed, XPS Hf:Ti 0.38:0.62)."], "structure": {"cell": {"a": 4.707, "b": 5.083, "c": 5.635}, "sites": [["Hf", "2a", 0, 0, 0.0805], ["Ti", "2b", 0, 0.5, 0.4276], ["O", "4c", 0.2192, 0.3393, 0.147], ["O", "4c", 0.2358, 0.8246, 0.3748]], "relaxed_in": "r²SCAN", "starting_structure": "a calculated one from the Materials Project"}, "ground_state": {"method": "r²SCAN", "program": "dft", "energy_above_hull_meV_per_atom": 44, "magnetic_order": "none"}, "notes_on_the_results": {"notes": ["Every transition is moved up by 1.24 eV, which makes the least direct gap 4.34 eV, as in HSE06. That is also its band gap.", "The transition across r²SCAN's least direct gap, at Γ, is weak: its Kane energy 2|p|²/m is 0.12 eV, as a mean over polarisations (0.35 along a, 0.00 along b and 0.00 along c). The first transition at that point whose mean Kane energy is 1 eV or more lies 1.85 eV higher.", "Some polarisation reaches 1 per μm at 4.36 eV, and at 4.55 eV all of them do, a spread of 0.19 eV. By axis, it is first reached at 4.36 eV along a, 4.44 eV along b and 4.55 eV along c.", "Up to 11 eV, the mean ε₂, smoothed, has peaks of 7.1 at 5.8 eV and 7.4 at 8.6 eV.", "The remaining notes are on the crystal's structure and ground state.", "Another structure of this formula, one from the Materials Project in space group P1, lies 15 meV per atom below the crystal."]}, "run_times": {"this_property": ["HSE06 single point with band energies (12 atoms, 54 k-points, bands at 6 k-points): 12 s on 16 vCPUs (AMD EPYC).", "r²SCAN single point with independent-particle optics, 2 runs (12 atoms, 120 k-points): 23 s (1 k-point for the optics, 39 empty bands) and 4.7 min (52 empty bands) on 4 vCPUs (AMD EPYC).", "Together these used 24 vCPU-minutes."]}}